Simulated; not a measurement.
{"material": "amorphous Si₂₅Sb₇Te₆₈", "nominal_atomic_percent": {"Sb": 7.0, "Si": 25.0, "Te": 68.0}, "how_its_cells_were_made": "A learned potential (a NEP) cooled 6 melts of about 100 atoms (starting temperature 1200 K) at 0.7 K/ps, under 0.3 GPa, and another, PET-MAD, annealed them. VASP, in r²SCAN+rVV10 without spin, then relaxed each glass's atoms and volume at 0 K. The melts were cooled under a load, which was chosen to bring six trial glasses near their measured densities. So fast a quench leaves more disorder than a real glass has, and the composition may really crystallise or unmix.", "cell": "Number 3 of 6. One cell's values scatter about the glass's.", "atoms_in_the_cell": {"Sb": 6, "Si": 25, "Te": 67}, "structure": {"method": "A learned potential's quench, last relaxed in r²SCAN+rVV10 by our DFT code.", "cubic_cell_side_angstrom": 15.089, "positions_angstrom": {"Sb": [[9.88, 12.32, 13.04], [8.84, 9.18, 5.11], [14.96, 6.18, 11.35], [13.09, 12.57, 0.19], [11.28, 4.43, 12.59], [8.8, 4.13, 6.79]], "Si": [[12.77, 5.39, 7.29], [5.3, 7.08, 13.51], [0.7, 8.98, 3.34], [9.7, 4.6, 1.2], [4.02, 6.35, 6.62], [10.76, 12.79, 6.29], [14.34, 2.69, 7.95], [5.81, 3.51, 9.48], [6.61, 12.64, 4.67], [6.3, 6.02, 0.29], [11.21, 0.42, 14.21], [6.68, 10.1, 11.95], [12.13, 1.79, 0.81], [13.03, 7.68, 4.66], [0.81, 1.7, 1.3], [13.39, 3.67, 0.15], [7.47, 1.04, 5.67], [13.68, 9.96, 11.1], [3.57, 0.3, 0.65], [3.92, 6.18, 3.43], [12.1, 11.85, 9.11], [4.9, 1.44, 8.77], [11.35, 8.8, 5.9], [1.61, 0.01, 8.17], [14.09, 9.67, 13.42]], "Te": [[12.2, 6.65, 11.2], [11.47, 14.01, 4.26], [9.88, 1.59, 6.15], [8.22, 14.34, 11.73], [7.85, 7.95, 7.89], [7.63, 7.85, 1.37], [7.56, 10.93, 14.18], [11.36, 7.38, 7.99], [6.69, 14.84, 7.78], [12.89, 14.19, 12.89], [14.36, 12.23, 10.14], [8.3, 3.63, 9.55], [2.4, 7.62, 2.0], [12.2, 11.45, 3.25], [10.0, 13.74, 0.48], [11.81, 5.68, 0.13], [4.49, 5.57, 8.95], [5.7, 1.41, 0.01], [3.16, 8.41, 7.79], [0.12, 5.12, 8.02], [8.4, 11.72, 6.47], [7.14, 7.59, 11.85], [0.08, 1.23, 9.81], [8.0, 4.38, 14.41], [0.15, 8.53, 9.76], [0.01, 7.4, 13.93], [0.19, 8.22, 5.7], [4.19, 10.41, 11.88], [2.92, 13.36, 9.47], [1.24, 11.46, 3.13], [0.29, 4.17, 1.54], [13.47, 8.49, 2.3], [14.6, 1.77, 5.68], [3.53, 5.51, 12.6], [1.66, 1.03, 14.14], [4.15, 12.98, 0.95], [2.52, 4.95, 5.12], [8.98, 6.13, 3.07], [12.5, 5.19, 4.77], [9.38, 10.83, 2.72], [1.25, 11.43, 7.46], [4.09, 9.18, 14.34], [3.09, 1.77, 7.07], [7.7, 11.46, 10.12], [5.74, 7.11, 4.93], [10.92, 14.0, 8.51], [2.99, 10.86, 5.25], [4.82, 4.54, 1.72], [6.27, 10.79, 3.1], [10.32, 2.48, 2.42], [6.38, 3.3, 5.57], [5.84, 9.73, 8.39], [12.6, 11.0, 6.66], [4.7, 13.09, 6.28], [4.12, 0.4, 10.91], [13.84, 0.36, 2.02], [9.67, 1.57, 12.58], [2.61, 1.02, 2.89], [5.35, 3.49, 12.04], [6.26, 13.77, 14.26], [11.81, 10.08, 14.49], [11.13, 10.1, 10.62], [0.2, 13.98, 6.41], [11.94, 3.36, 8.56], [13.84, 3.17, 12.8], [0.56, 11.33, 14.42], [7.2, 14.81, 3.54]]}}, "density": {"method": "The volume that VASP's r²SCAN+rVV10 gave after the learned potential's quench.", "known_error": "It was about 4% under the measured density in 32 chalcogenide glasses and films.", "g_per_cm3": 4.83}, "thermal_conductivity": {"method": "Calculated by the harmonic theory of Allen and Feldman, in r²SCAN+rVV10 without spin, by our plane-wave PAW DFT code. That relaxed the cell's atoms again at its volume, to 0.003 eV/Å, and found its force constants by perturbation theory, at 300 eV and Γ. They were interpolated to 4×4×4 wavevectors. The long-ranged forces of the Born charges are left out in this cell, where the filled and empty levels at that k-point, which may be a defect's, lie within 0.5 eV, and the levels there are smeared by 0.05 eV. A mode's diffusivity sums its couplings to the others by the heat flux, and we gave that sum's delta function a Gaussian's standard deviation of 0.32 meV, which is four spacings of the lower half of the modes. The modes have Bose–Einstein statistics, and the structure is frozen at every temperature. Anharmonicity, the long free paths of sound waves, any electrons' heat and a film's interfaces are left out.", "known_error": "It usually reads low, and it failed its check on changes. For about 35 chalcogenide glasses and films at room temperature, it gave a median of about 0.75 of the measured value, and 0.6 to 1.15 for eight in ten. Most bulk selenides read about 0.7, as did Ge₂Sb₂Te₅, the best-measured film, while one laboratory's films and two Te-rich glasses mostly read high. It followed the changes among bulk Ge–Ga–Se glasses, but among like tellurides it did worse than assuming none. Other temperatures are unchecked, and many such glasses soften or crystallise below 600 K.", "at_300_k_w_per_m_k": 0.122, "along_x_y_and_z_at_300_k_w_per_m_k": [0.131, 0.135, 0.0995], "by_temperature_w_per_m_k": {"100 K": 0.113, "150 K": 0.118, "200 K": 0.12, "250 K": 0.121, "300 K": 0.122, "400 K": 0.123, "500 K": 0.123, "600 K": 0.123}, "notes_on_the_results": {"cautions": ["It had an imaginary mode of 3.8 cm⁻¹ at Γ, and was pushed along that and relaxed again."]}}, "run_times": ["r²SCAN+rVV10 relaxation, perturbation theory and Allen–Feldman sums in our DFT code (98 atoms): 1,985 s on 16 vCPUs (AMD EPYC)."]}